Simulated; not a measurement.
{"formula": "Ag5SeO6", "space_group": "C2/m", "property": "Bader charges", "method": {"name": "r²SCAN, with Bader's analysis of the density", "program": "our DFT code", "known_error": "In our tests on over 100 crystals, our DFT code's and VASP's mean charges of an element differed by 0.01 e in the median, and by about 0.3 e at most, in perchlorates, where our DFT code's match a calculation with all the electrons."}, "notes": ["Sites are numbered by element in the order of the structure's list, and are given only where an element's atoms differ by 0.05 e or more.", "A Bader charge is not an oxidation state: in a salt it's usually smaller, and in an alloy it also counts how the atoms share the space.", "Our own script averages the atoms' charges, and gives any maximum of the density on a bond between two like atoms of a non-metal or metalloid to those atoms.", "Electrons between the atoms, as in an electride, count as an atom's unless the density has a maximum there."], "caution": "The crystal's structure or ground state is in some doubt; see the notes after the results.", "values": {"mean_charges_e": {"Ag": 0.71, "Se": 2.73, "O": -1.04}, "charges_of_unlike_sites_e": {"Ag1": 0.78, "Ag2": 0.66, "Ag3": 0.72}, "mean_basin_volumes_Å3": {"Ag": 17.0, "Se": 6.7, "O": 10.7}}, "structure": {"cell": {"a": 5.942, "b": 10.026, "c": 5.819, "beta": 116}, "sites": [["Ag", "2a", 0, 0, 0], ["Ag", "4g", 0, 0.3382, 0], ["Ag", "4h", 0, 0.1756, 0.5], ["Se", "2d", 0, 0.5, 0.5], ["O", "4i", 0.2863, 0, 0.6441], ["O", "8j", 0.1909, 0.3704, 0.7271]], "relaxed_in": "r²SCAN", "starting_structure": "a calculated one from the Alexandria database"}, "ground_state": {"method": "r²SCAN", "program": "our DFT code", "energy_above_hull_meV_per_atom": 81, "magnetic_order": "none"}, "notes_on_the_results": {"notes": ["The remaining notes are on the crystal's structure and ground state.", "By the formula's charges, there are holes on its Ag or its anions, which r²SCAN may spread too far. So the real crystal may have moments or a gap, as most other salts with such holes do in our calculations."]}, "run_times": {"this_property": ["Our DFT code, r²SCAN single point with Bader charges (12 atoms, 648 k-points): 29 s on 16 vCPUs (Intel Xeon)."]}}